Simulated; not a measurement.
{"material": "amorphous La₀.₈P₀.₂O₁.₇ on 4H-SiC", "family": "amorphous insulators on GaN and silicon carbide", "design": {"channel": "4H-SiC", "host": "La", "guest": "P", "share": 0.2, "nitrogen": 0}, "what": "band alignment of amorphous La₀.₈P₀.₂O₁.₇ on 4H-SiC(0001)", "method": "The line-up is the mean of 10 stacks in r²SCAN, and the insulator's edges are the median of 6 vibrating cells in dielectric-dependent PBE0. All were quenched with the learned potential PET-MAD. The channel's edges are HSE06's, with spin–orbit coupling. The code is our DFT code, but for the channel's lattice and spin–orbit shift and the permittivity, which are VASP's. The interfaces are abrupt, with no interlayer. A stack has a gap if r²SCAN gives it over 0.3 eV at its one k-point. The others are averaged in, and the barriers are unsound if they are the majority. The optical permittivity is from r²SCAN in VASP.", "check_against_measurements": {"summary": "Barriers for holes were compared with 18 photoemission values from three groups, mostly of simple oxides on GaN. A change of insulator within one group's values was 0.63 eV off, against 1.03 eV for predicting no change, but among the metal oxides alone it was hardly better than predicting no change. Barriers for electrons failed the same check (1.6 eV off, no better than no change), and oxynitrides, the interface's own dipole and the other properties are unchecked.", "properties": {"barrier for holes": {"bar": "missed, with an error in a change of 0.63 eV, where 0.5 was allowed and predicting no change gives 1.03", "least_change_taken_as_resolved": "0.65 eV"}}, "failed": {"barrier for electrons": "an error in a change of 1.63 eV, against a bar of 0.50 and 1.60 for predicting no change"}}, "known_limit": "Against 12 measured cases on GaN and SiC, ten of this method's conduction edges were within about 0.8 eV, as often high as low. MgO's was about 3 eV too low, and that of an oxide of Al and Ti 1.5 eV too high. So a change in the barrier for electrons between insulators was no better than predicting none.", "caveats": ["By our own rule, a cell is partly crystallised if its cations' strongest Bragg peak is over half a perfect crystal's. Glassy ones have 0.15 to 0.4 of it, and some lie between.", "The hybrid's gaps of these glasses can miss those of real films by about 2 eV either way. Silica's is 9.9 eV against a measured 8.9 (Afanas'ev and Stesmans, 2000), and MgO's barriers on GaN are 2.3 eV for holes and 0.1 for electrons, against a measured 1.2 and 2.8 (Supardan and colleagues, 2019)."], "percent_of_stacks_with_a_gap": 60.0, "channel_gap_ev": 3.137, "values": {"electron_barrier_ev": 1.181, "hole_barrier_ev": 1.555, "insulator_gap_ev": 5.873, "density_g_cm3": 5.469, "optical_permittivity": 3.669}, "standard_errors_of_sampling": {"electron_barrier_ev": 0.145, "hole_barrier_ev": 0.165, "insulator_gap_ev": 0.087, "density_g_cm3": 0.057, "optical_permittivity": 0.043}, "partly_crystallised_but_counted_with_the_rest": {"stacks": "2 of 10", "cells_of_the_glass": "1 of 6"}, "definitions": "The barrier for holes is the channel's valence edge less the insulator's, and that for electrons is the insulator's conduction edge less the channel's. By our own rule, the glass's valence edge passes over one filled level for every 20 anions, which in oxides usually puts it 0.2 to 0.7 eV under the highest, and with nitrogen can put it further. Its conduction edge passes over up to as many empty levels that are spread over fewer than ten atoms.", "run_times": ["r²SCAN and HSE06 on the channel's crystal in our DFT code (8 atoms): 8 s on 16 vCPUs (Intel Xeon).", "melt, quench and vibrations of the glass with PET-MAD, 6 runs (97 atoms): 1,382 to 1,600 s each on 4 vCPUs (Intel Xeon).", "r²SCAN relaxation of the glass in our DFT code, 6 runs (97 atoms): 330 to 1,304 s each on 16 vCPUs (Intel Xeon).", "levels of the glass in our DFT code, once with HSE06 and twice with dielectric-dependent PBE0, 6 runs (97 atoms): 269 to 542 s each on 16 vCPUs (AMD EPYC, Intel Xeon).", "melt and quench of the insulator on the channel with PET-MAD, 10 runs (272 atoms): 745 to 1,387 s each on 16 vCPUs (AMD EPYC, Intel Xeon).", "r²SCAN relaxation of the stack in our DFT code, 10 runs (368 atoms): 270 to 1,021 s each on 16 vCPUs (AMD EPYC, Intel Xeon)."]}